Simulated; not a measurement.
{"formula": "AgCu2F6", "space_group": "P2_1/c", "property": "altermagnetism and spin splitting", "method": {"name": "r²SCAN+U (U = 3 eV on Cu)", "program": "dft", "known_error": "Its classing of a given order agreed with a second analysis for all 137 antiferromagnets in our tests, so it is as sure as the calculated order and structure."}, "notes": ["In the calculated order, spins are opposed in all of the Ag–Cu pairs at 3.41 Å and in all of the Cu–Cu pairs at 3.49 Å. The real crystal's pattern can be another.", "The remaining notes are on the crystal's structure and ground state.", "r²SCAN+U can choose the wrong magnetic order, or give one to a crystal that really has none.", "Where Cu is beyond divalent, the gap and the moments can be false: r²SCAN with a U gave both to LaCuO₃, whose films are paramagnetic metals (Wang et al., arXiv:2504.07369, 2025).", "With a U, an order of the d orbitals can distort a crystal far more than it really does."], "caution": "The crystal's structure or ground state is in some doubt; see the notes after the results.", "structure": {"cell": {"a": 4.741, "b": 4.666, "c": 10.756, "beta": 108.13}, "sites": [["Ag", "2a", 0, 0, 0], ["Cu", "4e", 0.3366, 0.0042, 0.3306], ["F", "4e", 0.0572, 0.2044, 0.834], ["F", "4e", 0.2857, 0.6726, 0.984], ["F", "4e", 0.4138, 0.1963, 0.1871]], "relaxed_in": "r²SCAN+U (U = 3 eV on Cu)", "starting_structure": "a calculated one from the Alexandria database"}, "values": {"is_altermagnet": false, "largest_spin_moment_within_a_sphere_μB": 0.78, "best_other_order_less_best_altermagnet_meV_per_magnetic_atom": -2.0}, "ground_state": {"method": "r²SCAN+U", "program": "dft", "energy_above_hull_meV_per_atom": 16, "magnetic_order": "antiferromagnetic"}, "notes_on_the_results": {"notes": ["It isn't an altermagnet, since a translation takes one spin's atoms to the other's, which makes the two spins' bands the same at every k-point. Of the orders that were searched, the best altermagnet lies 2 meV per Ag or Cu atom higher. That compares the best order of each sort on the structure and k-points of the search's rougher runs, and so leaves out what each gains by relaxing.", "The remaining notes are on the crystal's structure and ground state.", "The crystal's relaxation began in space group P4_2/mnm with 18 atoms in the primitive cell, and didn't keep that symmetry.", "In rougher runs, whose k-points may differ, another magnetic order lies only 2.0 meV per Ag or Cu atom above the one that is given, and has a gap in r²SCAN+U that is about 0.3 eV narrower.", "The crystal has moments on Ag, which has no U, and in our tests on such compounds the gap in r²SCAN+U was typically a third of HSE06's."]}}